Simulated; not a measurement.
{"formula": "AlF3", "space_group": "P4/mbm", "property": "infrared spectrum", "method": {"name": "r²SCAN, from the harmonic vibrations at Γ and the Born charges", "program": "dft", "known_error": "In our tests of r²SCAN on 200 measured infrared and Raman lines of 41 crystals, half of the frequencies were within 1.6% and nine in ten within 7%, soft ones worst, but no intensity was compared with a measurement."}, "notes": ["By symmetry, the optical modes are 9A1g + 9B1g + 9B2g + 9Eg, seen in Raman spectra alone; 6A2u + 21Eu, seen in infrared spectra alone; and 4A1u + 9A2g + 7B1u + 4B2u, seen in neither.", "The lines are at their harmonic, transverse frequencies. Stability away from Γ wasn't calculated. Intensities are areas, averaged over directions and for a mole of the formula as it's written. A relative one has the largest as 100, and is null where symmetry forbids the line. Brackets give the direction of the field that is absorbed. Only the main shares of the kinetic energy are given. A line with no motion named may still stretch bonds.", "The remaining notes are on the crystal's structure and ground state.", "The gap of a halide in r²SCAN is typically 25 to 35% too narrow, by our tests."], "caution": "Some of these results are doubtful; see the notes after them.", "structure": {"cell": {"a": 11.488, "c": 3.597}, "sites": [["Al", "2c", 0, 0.5, 0.5], ["Al", "8j", 0.0759, 0.208, 0.5], ["F", "2d", 0, 0.5, 0], ["F", "4h", 0.2845, 0.7845, 0.5], ["F", "8i", 0.0773, 0.2085, 0], ["F", "8j", 0.0002, 0.3446, 0.5], ["F", "8j", 0.0671, 0.8588, 0.5]], "relaxed_in": "r²SCAN", "starting_structure": "a calculated one from the Materials Project"}, "values": {"infrared_active_lines": 27, "strongest_line_cm-1": 653, "its_intensity_km_per_mol": 278, "total_intensity_km_per_mol": 1471, "highest_polar_longitudinal_frequency_cm-1": 811, "lines": [{"frequency_cm-1": 102, "symmetry": "B1u", "relative_intensity": null, "raman_active": false, "kinetic_energy": "F 67%, Al 33%"}, {"frequency_cm-1": 109, "symmetry": "A2g", "relative_intensity": null, "raman_active": false, "kinetic_energy": "F 74%, Al 26%"}, {"frequency_cm-1": 115, "symmetry": "Eg", "relative_intensity": null, "raman_active": true, "kinetic_energy": "F 66%, Al 34%"}, {"frequency_cm-1": 115, "symmetry": "Eu (⊥ c)", "relative_intensity": 0, "raman_active": false, "kinetic_energy": "F 76%, Al 24%"}, {"frequency_cm-1": 116, "symmetry": "A1u", "relative_intensity": null, "raman_active": false, "kinetic_energy": "F 67%, Al 33%"}, {"frequency_cm-1": 121, "symmetry": "B1g", "relative_intensity": null, "raman_active": true, "kinetic_energy": "F 85%, Al 15%"}, {"frequency_cm-1": 134, "symmetry": "A1g", "relative_intensity": null, "raman_active": true, "kinetic_energy": "F 77%, Al 23%"}, {"frequency_cm-1": 149, "symmetry": "B2g", "relative_intensity": null, "raman_active": true, "kinetic_energy": "F 100%"}, {"frequency_cm-1": 152, "symmetry": "A2u (∥ c)", "relative_intensity": 0, "raman_active": false, "kinetic_energy": "F 65%, Al 35%"}, {"frequency_cm-1": 155, "symmetry": "Eg", "relative_intensity": null, "raman_active": true, "kinetic_energy": "F 66%, Al 34%"}, {"frequency_cm-1": 161, "symmetry": "B1g", "relative_intensity": null, "raman_active": true, "kinetic_energy": "F 89%"}, {"frequency_cm-1": 169, "symmetry": "Eu (⊥ c)", "relative_intensity": 0, "raman_active": false, "kinetic_energy": "F 85%, Al 15%"}, {"frequency_cm-1": 189, "symmetry": "B1u", "relative_intensity": null, "raman_active": false, "kinetic_energy": "F 61%, Al 39%"}, {"frequency_cm-1": 192, "symmetry": "B2u", "relative_intensity": null, "raman_active": false, "kinetic_energy": "F 69%, Al 31%"}, {"frequency_cm-1": 192, "symmetry": "Eu (⊥ c)", "relative_intensity": 0, "raman_active": false, "kinetic_energy": "F 87%"}, {"frequency_cm-1": 194, "symmetry": "B1g", "relative_intensity": null, "raman_active": true, "kinetic_energy": "F 90%"}, {"frequency_cm-1": 200, "symmetry": "B2g", "relative_intensity": null, "raman_active": true, "kinetic_energy": "F 86%"}, {"frequency_cm-1": 209, "symmetry": "Eu (⊥ c)", "relative_intensity": 0, "raman_active": false, "kinetic_energy": "F 94%"}, {"frequency_cm-1": 210, "symmetry": "A2g", "relative_intensity": null, "raman_active": false, "kinetic_energy": "F 95%"}, {"frequency_cm-1": 228, "symmetry": "Eu (⊥ c)", "relative_intensity": 0, "raman_active": false, "kinetic_energy": "F 97%"}, {"frequency_cm-1": 230, "symmetry": "B2g", "relative_intensity": null, "raman_active": true, "kinetic_energy": "F 84%, Al 16%"}, {"frequency_cm-1": 235, "symmetry": "A1g", "relative_intensity": null, "raman_active": true, "kinetic_energy": "F 97%"}, {"frequency_cm-1": 240, "symmetry": "B1u", "relative_intensity": null, "raman_active": false, "kinetic_energy": "F 98%"}, {"frequency_cm-1": 242, "symmetry": "Eu (⊥ c)", "relative_intensity": 0, "raman_active": false, "kinetic_energy": "F 95%"}, {"frequency_cm-1": 242, "symmetry": "B2u", "relative_intensity": null, "raman_active": false, "kinetic_energy": "F 97%"}, {"frequency_cm-1": 244, "symmetry": "A1u", "relative_intensity": null, "raman_active": false, "kinetic_energy": "F 100%"}, {"frequency_cm-1": 245, "symmetry": "A2g", "relative_intensity": null, "raman_active": false, "kinetic_energy": "F 91%"}, {"frequency_cm-1": 247, "symmetry": "Eu (⊥ c)", "relative_intensity": 0, "raman_active": false, "kinetic_energy": "F 96%"}, {"frequency_cm-1": 247, "symmetry": "Eg", "relative_intensity": null, "raman_active": true, "kinetic_energy": "F 99%"}, {"frequency_cm-1": 252, "symmetry": "B1g", "relative_intensity": null, "raman_active": true, "kinetic_energy": "F 100%"}, {"frequency_cm-1": 254, "symmetry": "Eg", "relative_intensity": null, "raman_active": true, "kinetic_energy": "F 99%"}, {"frequency_cm-1": 257, "symmetry": "A1g", "relative_intensity": null, "raman_active": true, "kinetic_energy": "F 98%"}, {"frequency_cm-1": 260, "symmetry": "Eg", "relative_intensity": null, "raman_active": true, "kinetic_energy": "F 100%"}, {"frequency_cm-1": 262, "symmetry": "Eu (⊥ c)", "relative_intensity": 2, "raman_active": false, "kinetic_energy": "F 98%"}, {"frequency_cm-1": 263, "symmetry": "A2u (∥ c)", "relative_intensity": 0, "raman_active": false, "kinetic_energy": "F 100%"}, {"frequency_cm-1": 265, "symmetry": "B2g", "relative_intensity": null, "raman_active": true, "kinetic_energy": "F 100%"}, {"frequency_cm-1": 277, "symmetry": "Eu (⊥ c)", "relative_intensity": 0, "raman_active": false, "kinetic_energy": "F 98%"}, {"frequency_cm-1": 280, "symmetry": "B2u", "relative_intensity": null, "raman_active": false, "kinetic_energy": "F 60%, Al 40%"}, {"frequency_cm-1": 295, "symmetry": "B1u", "relative_intensity": null, "raman_active": false, "kinetic_energy": "F 65%, Al 35%"}, {"frequency_cm-1": 304, "symmetry": "A2u (∥ c)", "relative_intensity": 0, "raman_active": false, "kinetic_energy": "F 59%, Al 41%"}, {"frequency_cm-1": 305, "symmetry": "Eg", "relative_intensity": null, "raman_active": true, "kinetic_energy": "F 60%, Al 40%"}, {"frequency_cm-1": 306, "symmetry": "A1g", "relative_intensity": null, "raman_active": true, "kinetic_energy": "F 94%"}, {"frequency_cm-1": 308, "symmetry": "A2g", "relative_intensity": null, "raman_active": false, "kinetic_energy": "F 95%"}, {"frequency_cm-1": 318, "symmetry": "B1g", "relative_intensity": null, "raman_active": true, "kinetic_energy": "F 51%, Al 49%"}, {"frequency_cm-1": 319, "symmetry": "A1u", "relative_intensity": null, "raman_active": false, "kinetic_energy": "F 58%, Al 42%"}, {"frequency_cm-1": 325, "symmetry": "Eg", "relative_intensity": null, "raman_active": true, "kinetic_energy": "F 59%, Al 41%"}, {"frequency_cm-1": 327, "symmetry": "B1u", "relative_intensity": null, "raman_active": false, "kinetic_energy": "F 58%, Al 42%"}, {"frequency_cm-1": 330, "symmetry": "Eu (⊥ c)", "relative_intensity": 87, "raman_active": false, "kinetic_energy": "F 57%, Al 43%"}, {"frequency_cm-1": 338, "symmetry": "A2u (∥ c)", "relative_intensity": 76, "raman_active": false, "kinetic_energy": "F 55%, Al 45%"}, {"frequency_cm-1": 356, "symmetry": "Eu (⊥ c)", "relative_intensity": 40, "raman_active": false, "kinetic_energy": "F 54%, Al 46%"}, {"frequency_cm-1": 356, "symmetry": "A2g", "relative_intensity": null, "raman_active": false, "kinetic_energy": "F 53%, Al 47%"}, {"frequency_cm-1": 378, "symmetry": "Eu (⊥ c)", "relative_intensity": 4, "raman_active": false, "kinetic_energy": "F 91%"}, {"frequency_cm-1": 384, "symmetry": "B2g", "relative_intensity": null, "raman_active": true, "kinetic_energy": "F 90%"}, {"frequency_cm-1": 396, "symmetry": "A1g", "relative_intensity": null, "raman_active": true, "kinetic_energy": "F 97%"}, {"frequency_cm-1": 397, "symmetry": "Eu (⊥ c)", "relative_intensity": 0, "raman_active": false, "kinetic_energy": "F 53%, Al 47%"}, {"frequency_cm-1": 423, "symmetry": "B2g", "relative_intensity": null, "raman_active": true, "kinetic_energy": "F 62%, Al 38%"}, {"frequency_cm-1": 424, "symmetry": "A1g", "relative_intensity": null, "raman_active": true, "kinetic_energy": "F 55%, Al 45%"}, {"frequency_cm-1": 460, "symmetry": "A2g", "relative_intensity": null, "raman_active": false, "kinetic_energy": "F 83%, Al 17%", "motion": "stretches Al–F"}, {"frequency_cm-1": 486, "symmetry": "B1g", "relative_intensity": null, "raman_active": true, "kinetic_energy": "F 55%, Al 45%"}, {"frequency_cm-1": 497, "symmetry": "A2g", "relative_intensity": null, "raman_active": false, "kinetic_energy": "F 80%, Al 20%", "motion": "stretches Al–F"}, {"frequency_cm-1": 508, "symmetry": "Eu (⊥ c)", "relative_intensity": 0, "raman_active": false, "kinetic_energy": "F 64%, Al 36%"}, {"frequency_cm-1": 528, "symmetry": "Eu (⊥ c)", "relative_intensity": 14, "raman_active": false, "kinetic_energy": "F 61%, Al 39%", "motion": "stretches Al–F"}, {"frequency_cm-1": 552, "symmetry": "A1g", "relative_intensity": null, "raman_active": true, "kinetic_energy": "F 64%, Al 36%", "motion": "stretches Al–F"}, {"frequency_cm-1": 556, "symmetry": "B1g", "relative_intensity": null, "raman_active": true, "kinetic_energy": "F 67%, Al 33%", "motion": "stretches Al–F"}, {"frequency_cm-1": 568, "symmetry": "Eu (⊥ c)", "relative_intensity": 17, "raman_active": false, "kinetic_energy": "Al 54%, F 46%", "motion": "stretches Al–F"}, {"frequency_cm-1": 580, "symmetry": "B2g", "relative_intensity": null, "raman_active": true, "kinetic_energy": "Al 59%, F 41%", "motion": "stretches Al–F"}, {"frequency_cm-1": 581, "symmetry": "A1g", "relative_intensity": null, "raman_active": true, "kinetic_energy": "Al 51%, F 49%", "motion": "stretches Al–F"}, {"frequency_cm-1": 595, "symmetry": "Eu (⊥ c)", "relative_intensity": 0, "raman_active": false, "kinetic_energy": "Al 74%, F 26%", "motion": "stretches Al–F"}, {"frequency_cm-1": 603, "symmetry": "B1g", "relative_intensity": null, "raman_active": true, "kinetic_energy": "F 77%, Al 23%", "motion": "stretches Al–F"}, {"frequency_cm-1": 634, "symmetry": "A2g", "relative_intensity": null, "raman_active": false, "kinetic_energy": "F 76%, Al 24%", "motion": "stretches Al–F"}, {"frequency_cm-1": 653, "symmetry": "Eu (⊥ c)", "relative_intensity": 100, "raman_active": false, "kinetic_energy": "F 63%, Al 37%", "motion": "stretches Al–F"}, {"frequency_cm-1": 655, "symmetry": "B2u", "relative_intensity": null, "raman_active": false, "kinetic_energy": "F 75%, Al 25%", "motion": "stretches Al–F"}, {"frequency_cm-1": 655, "symmetry": "B1u", "relative_intensity": null, "raman_active": false, "kinetic_energy": "F 75%, Al 25%", "motion": "stretches Al–F"}, {"frequency_cm-1": 657, "symmetry": "Eu (⊥ c)", "relative_intensity": 74, "raman_active": false, "kinetic_energy": "F 66%, Al 34%", "motion": "stretches Al–F"}, {"frequency_cm-1": 657, "symmetry": "Eg", "relative_intensity": null, "raman_active": true, "kinetic_energy": "F 75%, Al 25%", "motion": "stretches Al–F"}, {"frequency_cm-1": 658, "symmetry": "A2u (∥ c)", "relative_intensity": 7, "raman_active": false, "kinetic_energy": "F 76%, Al 24%", "motion": "stretches Al–F"}, {"frequency_cm-1": 659, "symmetry": "Eg", "relative_intensity": null, "raman_active": true, "kinetic_energy": "F 76%, Al 24%", "motion": "stretches Al–F"}, {"frequency_cm-1": 659, "symmetry": "A1u", "relative_intensity": null, "raman_active": false, "kinetic_energy": "F 76%, Al 24%", "motion": "stretches Al–F"}, {"frequency_cm-1": 663, "symmetry": "B1u", "relative_intensity": null, "raman_active": false, "kinetic_energy": "F 77%, Al 23%", "motion": "stretches Al–F"}, {"frequency_cm-1": 664, "symmetry": "A2u (∥ c)", "relative_intensity": 97, "raman_active": false, "kinetic_energy": "F 77%, Al 23%", "motion": "stretches Al–F"}, {"frequency_cm-1": 692, "symmetry": "B1g", "relative_intensity": null, "raman_active": true, "kinetic_energy": "F 86%", "motion": "stretches Al–F"}, {"frequency_cm-1": 714, "symmetry": "B2g", "relative_intensity": null, "raman_active": true, "kinetic_energy": "F 80%, Al 20%", "motion": "stretches Al–F"}, {"frequency_cm-1": 723, "symmetry": "A2g", "relative_intensity": null, "raman_active": false, "kinetic_energy": "F 53%, Al 47%", "motion": "stretches Al–F"}, {"frequency_cm-1": 727, "symmetry": "Eu (⊥ c)", "relative_intensity": 0, "raman_active": false, "kinetic_energy": "F 67%, Al 33%", "motion": "stretches Al–F"}, {"frequency_cm-1": 743, "symmetry": "A1g", "relative_intensity": null, "raman_active": true, "kinetic_energy": "F 68%, Al 32%", "motion": "stretches Al–F"}, {"frequency_cm-1": 766, "symmetry": "B2g", "relative_intensity": null, "raman_active": true, "kinetic_energy": "F 58%, Al 42%", "motion": "stretches Al–F"}, {"frequency_cm-1": 767, "symmetry": "Eu (⊥ c)", "relative_intensity": 9, "raman_active": false, "kinetic_energy": "F 59%, Al 41%", "motion": "stretches Al–F"}]}, "ground_state": {"method": "r²SCAN", "program": "dft", "energy_above_hull_meV_per_atom": 15, "magnetic_order": "none"}, "notes_on_the_results": {"notes": ["The second strongest line, at 664 cm⁻¹, is 97% as strong as the strongest, so a small error could make them change places.", "The Born charges, as means over directions and each element's atoms, are 2.95 for Al and −0.98 for F.", "The remaining notes are on the crystal's structure and ground state.", "The crystal lies 15 meV per atom above another structure of this formula, a measured one (COD 1000467) in space group R-3c."]}, "run_times": {"this_property": ["r²SCAN DFPT Γ-point phonons, permittivity and Born charges with their ground state (40 atoms, 20 k-points, 20-point k-mesh for the density and further k-points of its own for the field's response): 45 s on 16 vCPUs (AMD EPYC)."]}}